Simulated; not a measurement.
{"formula": "VPdPt", "space_group": "Imm2", "property": "magnetocrystalline anisotropy and orbital moments", "method": {"name": "r²SCAN with spin–orbit coupling, in the projected form, by second variation, summed by tetrahedra", "program": "dft", "known_error": "On 20 ferromagnetic metals in our tests, given their measured structures and orders, it had the measured easy direction for 16 and the anisotropy constant within a factor of two for 10, but another order can reverse its sign. r²SCAN has no unique form for spins that can tilt. On 60 random magnets with small cells, in the DFT code but with smearing, older PAW data and coarser k-meshes, the spin–orbit part in its multicollinear form, which we trust less, differed from the projected form's by a median of 21%, and had the other sign for 6. In the projected form, second variation came within 10% of self-consistent runs for 56 of the 58 of those that had both."}, "notes": ["With so heavy an element, second variation can be a third off a self-consistent result.", "The anisotropy is for 0 K, and includes the dipolar energy. We haven't tested the orbital moments against measurements."], "caution": "The crystal's structure or ground state is in some doubt; see the notes after the results.", "structure": {"cell": {"a": 2.735, "b": 3.816, "c": 8.312}, "sites": [["V", "2a", 0, 0, 0], ["Pd", "2a", 0, 0, 0.334], ["Pt", "2a", 0, 0, 0.6594]], "relaxed_in": "r²SCAN", "starting_structure": "a calculated one from the Open Quantum Materials Database"}, "values": {"anisotropy_constant_MJ_per_m3": 2.12, "anisotropy_energy_meV_per_magnetic_atom": 0.57, "easy_axis": "c", "hard_axis": "[1 −0.04 0]", "direction_is_clear_of_the_k_point_error": true, "orbital_moments_μB": {"spins along c": {"V": 0.058, "Pd": 0.005, "Pt": 0.012}, "spins along [0.07 1 0]": {"V": -0.001, "Pd": 0.003, "Pt": 0.024}}}, "ground_state": {"method": "r²SCAN", "program": "dft", "energy_above_hull_meV_per_atom": 12, "magnetic_order": "antiferromagnetic"}, "notes_on_the_results": {"notes": ["In the calculated order, spins are opposed in all of the V–V pairs at 2.73 Å and in all at 3.82 Å. The real crystal's pattern can be another.", "Spin–orbit coupling is added to the collinear state by second variation. In r²SCAN the spin moments within atomic spheres are V ±1.31, Pd ±0.07, Pt ±0.07 μB.", "The easiest direction is c. Spins along [0.07 1 0] cost 0.57 meV per magnetic atom more, and along [1 −0.04 0], the hardest, 0.79. The barrier between the first two is K = 2.12 MJ/m³, to within about 0.09 from the k-points and how they are summed. The order has less symmetry than the crystal, and this is for the domain whose spins are reversed by the shortest step along [1 −1 1] and kept by that along [111].", "In meV per magnetic atom, the energy along [0.07 1 0] less that along c is made of +0.56 from spin–orbit coupling in second variation with smearing, +0.01 from removing the smearing and +0.00 from the dipolar fields between the atoms (without a sample's shape). Half the change in each element's spin–orbit energy is V −0.10, Pd +0.24, Pt +0.38. That splits what two elements cause together equally between them, and would add up to the first part if second order were exact.", "Orbital moments are means over a site's atoms, projected on orthogonalised (Löwdin) atomic orbitals, in second variation, and positive where parallel to the atom's spin.", "The dipolar part is summed over the spin density of the run without spin–orbit coupling. It leaves out each atom's field on itself, taking an atom to be all the points that lie nearest to it.", "In its projected form, r²SCAN sees the spin density only along the direction that is being tested, so a tilt of the spins away from that direction has no exchange field.", "The finest k-mesh has 4,096 points. The directions' energies are summed on it by tetrahedra, which have no smearing but converge more slowly with the k-mesh. The density, the spin and orbital moments and the elements' shares have a Gaussian smearing of 0.1 eV. The PAW data and the cutoff, of 627 eV, are the defaults of the DFT code.", "The remaining notes are on the crystal's structure and ground state.", "The crystal lies 12 meV per atom above another structure of this formula, one from our own calculations in space group Cmcm.", "Only some starts reach its moments, and DFT often gives such a metal moments that the real one lacks, so this one's may not be real.", "In its magnetic order, a distortion strains the crystal by up to 0.2%, which is averaged out in the structure that is given."]}, "run_times": {"this_property": ["r²SCAN single point (6 atoms, 8×8×8 k-mesh, spin-polarised): 39 s on 4 vCPUs (Intel Xeon).", "NumPy and SciPy, dipolar sum over the spin density: 3 s on 4 vCPUs (Intel Xeon).", "r²SCAN single point with force-theorem magnetic anisotropy, continued from the converged state (6 atoms, 8×8×8 k-mesh, 16×16×16 k-mesh for the non-self-consistent bands, spin-polarised): 11 min on 4 vCPUs (Intel Xeon).", "Together these used 46 vCPU-minutes."]}}